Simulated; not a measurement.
{"formula": "BaCaMgSbAs", "space_group": "Cmc2_1", "property": "surface energy and band edges", "of": {"face": "(0 0 1)", "terminations": ["Mg, with BaSbAs at 0.84 Å beneath it as cut", "Ca, with BaSbAs at 1.60 Å beneath it as cut"]}, "method": {"name": "r²SCAN+rVV10 on a slab", "program": "dft"}, "notes": ["The cut breaks 4.7 Ba–Sb (3.56 to 3.71 Å), 4.7 Ca–As (3.15 Å) and 2.4 Mg–As (2.77 Å) bonds per nm², for the two new faces together.", "The slab's two sides differ, so its energy and stress are their means, and any pair of numbers is in the order of the terminations.", "The slab is bare and stoichiometric. A learned potential (PET-OMat) chose its cut.", "The values leave out spin–orbit coupling.", "The remaining notes are on the crystal's structure and ground state.", "Without spin–orbit coupling, a narrow gap in r²SCAN+rVV10 of a compound of Sb, Te, Hg or Tl can be too wide as well as too narrow."], "caution": "Some of these results are doubtful; see the notes after them.", "structure": {"cell": {"a": 4.596, "b": 18.399, "c": 7.204}, "sites": [["Ba", "4a", 0, 0.1913, 0], ["Ca", "4a", 0, 0.0203, 0.2775], ["Mg", "4a", 0, 0.4113, 0.117], ["Sb", "4a", 0, 0.1648, 0.511], ["As", "4a", 0, 0.4478, 0.4893]], "relaxed_in": "r²SCAN+rVV10", "starting_structure": "a calculated one from the Open Quantum Materials Database", "slab": {"atoms": 30, "thickness_A": 21.6, "surface_cell": {"a": 4.6, "b": 9.48, "gamma": 104.0}}}, "values": {"mean_surface_energy_J_per_m2": null, "ionisation_energy_eV": null, "electron_affinity_eV": null}, "ground_state": {"method": "r²SCAN+rVV10", "program": "dft", "energy_above_hull_meV_per_atom": 8, "magnetic_order": "none"}, "notes_on_the_results": {"notes": ["As cut, the slab seems to have an electric field inside, from a polar cut or from charge that passes between its sides, and it wasn't relaxed. Another termination of this face needn't have one. Such a field tilts a slab's levels, and makes its energy depend on its thickness. So its figures are unreliable, and none is given as a value."], "on_the_method": {"known_error": "None applies, since it gives no value."}}, "run_times": {"this_property": ["The learned potential PET-OMat, first guess at the structure, which DFT may not use (10 atoms): 9 s on 4 vCPUs (AMD EPYC).", "The learned potential PET-OMat, screening and relaxations of candidate slabs, 4 runs (at most 128 atoms): from 26 s (1 face) to 3.6 min (13 faces) on 16 vCPUs (AMD EPYC), summing to 6.3 min.", "r²SCAN+rVV10 relaxation in a fixed cell, 4 runs (cell with vacuum): from 24 s (20 atoms, 20 k-points, 4 steps) to 7.9 min (80 atoms, 8 k-points, 7 steps) on 16 vCPUs (Intel Xeon), summing to 10 min.", "r²SCAN+rVV10 single point, 15 runs: from 16 s (20 atoms, 28 k-points, cell with vacuum) to 9.8 min (80 atoms, 30 k-points, cell with vacuum) on 16 vCPUs (Intel Xeon), summing to 30 min.", "r²SCAN+rVV10 single point, 5 runs: from 21 s (10 atoms, 126 k-points) to 55 s (10 atoms, 120 k-points) on 4 vCPUs (Intel Xeon), summing to 3.5 min.", "r²SCAN+rVV10 single point with band energies, 2 runs (cell with vacuum): 89 s (30 atoms, 28 k-points, bands at 22 k-points) and 4.4 min (80 atoms, 8 k-points, bands at 10 k-points) on 16 vCPUs (Intel Xeon).", "r²SCAN+rVV10 single point with band energies, 2 runs (10 atoms, bands at 1 k-point): 9 s (48 k-points) and 13 s (80 k-points) on 4 vCPUs (Intel Xeon).", "HSE06 single point with band energies (10 atoms, 48 k-points, bands at 2 k-points): 32 s on 16 vCPUs (AMD EPYC).", "HSE06 single point, 2 runs (cell with vacuum): 84 s (20 atoms, 12 k-points) and 5.3 min (50 atoms, 3 k-points) on 16 vCPUs (Intel Xeon).", "Together these used 16 vCPU-hours.", "These runs were for 5 cuts of its faces together."]}}